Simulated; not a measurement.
{"formula": "NiPdSe2", "space_group": "P-1", "property": "orbital make-up of the electronic states", "method": {"name": "r²SCAN, with Löwdin's projections of the states", "program": "our DFT code", "known_error": "In our tests on 61 crystals, our DFT code and VASP agreed within 0.05 eV on a centre and 1 point on a share nine times in ten, but another choice of orbitals often changes a share by 10 to 60% of itself, and typically moves a centre by 0.1 eV, or by 0.3 for an early metal's d and 0.7 for a metal's p."}, "notes": ["Our DFT code projects the states on free atoms' orbitals, made orthogonal by Löwdin's method, and our own script averages over energy, so counts and shares are approximate.", "A shell's centre is the mean energy of the middle 80% of its filled states, over all its element's atoms, and its marks are the means around their 10% and 90% points. Its count includes its share of the bonds, so a formally empty shell has one too.", "Energies are from the Fermi level, and states are counted down to −12 eV, or −17 for Se 4p. A shell may have gaps between its marks, so its centre is a mean and needn't be a level. Weight in a distant band can pull a mark far out, and the centre too.", "Densities of states are of both spins, and are converged to about 5%, except beside narrow peaks and in dips. Those at the Fermi level are averaged over about 0.1 eV, so beside a steep edge they take in its tail.", "The rest of the states lies in shells that aren't named, such as most elements' outer s, or in no orbital, as between the atoms. Most metals' empty p shells aren't projected on, so their neighbours' counts and shares take in part of that weight.", "These states are calculated without spin–orbit coupling, which would split Se 4p.", "The remaining notes are on the crystal's structure and ground state.", "r²SCAN can give a metal moments that are too large, or that the real one lacks, and can choose the wrong order."], "caution": "The crystal's structure or ground state is in some doubt; see the notes after the results.", "structure": {"cell": {"a": 5.145, "b": 5.456, "c": 6.353, "alpha": 87.32, "beta": 69.77, "gamma": 83.14}, "sites": [["Ni", "2i", 0.2339, 0.0837, 0.5211], ["Pd", "1a", 0, 0, 0], ["Pd", "1h", 0.5, 0.5, 0.5], ["Se", "2i", 0.027, 0.7206, 0.695], ["Se", "2i", 0.4489, 0.1653, 0.7828]], "relaxed_in": "r²SCAN", "starting_structure": "a calculated one from the Alexandria database"}, "values": {"filled_shells": {"Ni 3d": {"electrons_per_atom": 8.6, "centre_eV": -2.4, "lower_mark_eV": -4.3, "upper_mark_eV": -0.9}, "Pd 4d": {"electrons_per_atom": 9.0, "centre_eV": -2.83, "lower_mark_eV": -5.1, "upper_mark_eV": -1.4}, "Se 4p": {"electrons_per_atom": 4.4, "centre_eV": -3.6, "lower_mark_eV": -5.8, "upper_mark_eV": -0.7}}, "states_at_the_fermi_level_per_eV_per_atom": 0.07, "mean_states_per_eV_per_atom_in_ranges_from_the_fermi_level": {"−1.5 to 0 eV": 0.83, "−0.3 to 0 eV": 0.5, "0 to 0.3 eV": 0.13, "0 to 1.5 eV": 0.46}, "shares_at_the_fermi_level_percent": {"Se 4p": 52, "Ni 3d": 33, "Pd 4d": 12, "the rest": 4}, "states_at_the_fermi_level_per_eV_per_atom_of_its_element": {"Ni 3d": 0.091, "Pd 4d": 0.032, "Se 4p": 0.072}}, "ground_state": {"method": "r²SCAN", "program": "our DFT code", "energy_above_hull_meV_per_atom": 105, "magnetic_order": "antiferromagnetic"}, "notes_on_the_results": {"notes": ["Within 1.5 eV of the Fermi level the density of states, per eV and atom and averaged over about 0.1 eV, is highest (1.26) at the lower end of that range. Within 1.5 eV of the Fermi level it is lowest (0.056) at +0.05 eV.", "The remaining notes are on the crystal's structure and ground state.", "The ground state's bands, in r²SCAN, touch or overlap only slightly, and that functional can close a real gap."]}, "run_times": {"this_property": ["Our DFT code, r²SCAN single point with density of states (16 atoms, 200 k-points, 1,008-point k-mesh for the density of states, spin-polarised): 6.0 min on 16 vCPUs (Intel Xeon)."]}}